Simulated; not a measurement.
{"formula": "C2H14Cl2CuN10O14", "space_group": "P-1", "property": "magnetic ground state among collinear orders", "method": {"name": "r²SCAN+rVV10", "program": "dft", "known_error": "On insulators without a U in our tests, it told rightly whether a magnet has a net moment or is an antiferromagnet in 124 of 135, missed measured ordered moments by 0.4 μB on average, and gave an order to 9 of 22 that really have none. Its competing phases and elements may have used any of our builds. Put on one zero, their energies agreed within 0.13 meV per atom in nine of ten, but about one magnetic run in fifty ended in another state."}, "notes": ["The moments are spins alone, and a site's is that within a sphere whose radius is about 0.4 of its atom's shortest bond.", "A label such as N2 counts that element's sites, in the structure's order.", "Without a U, the gap in r²SCAN+rVV10 of a compound with moments on an open d shell can be several times too narrow."], "caution": "Some of these results are doubtful; see the notes after them.", "values": {"magnetic_order": "ferromagnetic", "kind_of_order_is_decided_in_this_method": false, "net_moment_μB_per_formula_unit": 1.0, "magnetisation_T": 0.029, "site_moments_μB": {"Cu": 0.66, "N2": 0.05, "N4": 0.03}}, "structure": {"cell": {"a": 7.426, "b": 7.713, "c": 7.786, "alpha": 71.86, "beta": 74.32, "gamma": 77.26}, "sites": [["Cu", "1a", 0, 0, 0], ["C", "2i", 0.0105, 0.3822, 0.7998], ["N", "2i", 0.0093, 0.4359, 0.2552], ["N", "2i", 0.104, 0.7249, 0.0569], ["N", "2i", 0.1592, 0.2876, 0.7123], ["N", "2i", 0.1919, 0.0947, 0.7774], ["N", "2i", 0.2565, 0.6434, 0.9536], ["H", "2i", 0.0802, 0.6281, 0.6307], ["H", "2i", 0.1292, 0.3612, 0.2018], ["H", "2i", 0.2001, 0.0401, 0.6711], ["H", "2i", 0.2489, 0.3521, 0.5921], ["H", "2i", 0.3217, 0.0587, 0.8108], ["H", "2i", 0.4127, 0.5757, 0.3407], ["H", "2i", 0.4606, 0.3794, 0.3119], ["Cl", "2i", 0.2724, 0.9522, 0.3054], ["O", "2i", 0.1319, 0.8373, 0.4229], ["O", "2i", 0.1912, 0.0874, 0.1582], ["O", "2i", 0.3019, 0.475, 0.9864], ["O", "2i", 0.3292, 0.0472, 0.4102], ["O", "2i", 0.347, 0.7511, 0.8223], ["O", "2i", 0.3704, 0.4562, 0.3848], ["O", "2i", 0.4357, 0.8376, 0.224]], "relaxed_in": "r²SCAN+rVV10", "starting_structure": "a measured one from the Crystallography Open Database"}, "ground_state": {"method": "r²SCAN+rVV10", "program": "dft", "energy_above_hull_meV_per_atom": 492}, "notes_on_the_results": {"notes": ["The magnetic order is undecided, since the lowest states are too close to rank with confidence. One of them has opposed spins and no net moment, and the values are for another. The spins lie 7.4 Å or more apart and hardly couple, so they would be paramagnetic at all but the lowest temperatures.", "This is the lowest state found from nine collinear starts. With the full k-points, and relaxed only where that promised a gain, the best other state, in which the share of Cu–Cu pairs that are opposed is none at 7.43 Å, all at 7.71 Å and none at 7.79 Å, lies within 0.1 meV per Cu of it."]}}